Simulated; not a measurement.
{"formula": "Ti3ZnGa2", "space_group": "P4/mmm", "property": "altermagnetism and spin splitting", "method": {"name": "r²SCAN", "program": "dft", "known_error": "Its classing of a given order agreed with a second analysis for all 137 antiferromagnets in our tests, so it is as sure as the calculated order and structure."}, "notes": ["The remaining notes are on the crystal's structure and ground state.", "r²SCAN can give a metal moments that are too large, or that the real one lacks, and can choose the wrong order."], "caution": "The crystal's structure or ground state is in some doubt; see the notes after the results.", "values": {"is_altermagnet": false, "largest_spin_moment_within_a_sphere_μB": 0.83}, "structure": {"cell": {"a": 2.799, "c": 11.864}, "sites": [["Ti", "1a", 0, 0, 0], ["Ti", "2g", 0, 0, 0.3342], ["Zn", "1d", 0.5, 0.5, 0.5], ["Ga", "2h", 0.5, 0.5, 0.1662]], "relaxed_in": "r²SCAN", "starting_structure": "a calculated one from the Alexandria database"}, "ground_state": {"method": "r²SCAN", "program": "dft", "energy_above_hull_meV_per_atom": 24, "magnetic_order": "antiferromagnetic", "kind_of_order_is_decided_in_this_method": false}, "notes_on_the_results": {"notes": ["In the calculated order, spins are parallel out to 2.80 Å, and opposed in all of the Ti2–Ti2 pairs at 3.93 Å and in none at 3.96 Å. An element's sites are numbered as they come in the structure. The real crystal's pattern can be another.", "It isn't an altermagnet, since a translation takes one spin's atoms to the other's, which makes the two spins' bands the same at every k-point. None of the orders that were searched is one.", "The remaining notes are on the crystal's structure and ground state.", "The magnetic order is undecided, since the lowest states are too close to rank with confidence."]}}